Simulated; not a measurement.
{"formula": "SrAuScTe3", "space_group": "Cmcm", "property": "effective masses", "method": {"name": "r²SCAN+rVV10 without spin–orbit coupling or phonons, as the bare bands' conductivity masses, averaged over each edge's carriers at 300 K", "program": "The DFT code and BoltzTraP2 26.3.1", "known_error": "In our tests against HSE06 with spin–orbit coupling, r²SCAN's mean masses were 8% off for the electrons of 12 semiconductors and 13% off for the holes of nine, which were mostly too light."}, "notes": ["A carrier's mass is the harmonic mean over directions.", "The distance to the next band is the least at one k-point, among the states within 0.1 eV of the edge.", "Spin–orbit coupling on its heavy atoms can change the masses markedly.", "Coordinates of k are in the reciprocal axes of the conventional cell.", "The remaining notes are on the crystal's structure and ground state.", "Without spin–orbit coupling, a narrow gap in r²SCAN+rVV10 of a compound of Sb, Te, Hg or Tl can be too wide as well as too narrow.", "With spin–orbit coupling a gap in r²SCAN+rVV10 is usually too narrow, so it needn't be nearer the real one than the gap without."], "values": {"electron_mass_mₑ": 0.85, "electron_masses_by_direction_mₑ": {"along a": 0.36, "along b": 2.6, "along c": 3.1}, "electron_density_of_states_mass_mₑ": 1.2, "effective_density_of_conduction_states_at_300_K_per_cm3": 3.5e+19, "conduction_bottom_at": "zone-boundary point k = (0, 1, 0)", "distance_to_the_next_conduction_band_eV": 0.0, "hole_mass_mₑ": 0.35, "hole_masses_by_direction_mₑ": {"along a": 0.15, "along c": 0.69, "along b": 1.6}, "hole_density_of_states_mass_mₑ": 0.5, "effective_density_of_valence_states_at_300_K_per_cm3": 8.9e+18, "valence_top_at": "Γ", "distance_to_the_next_valence_band_eV": 0.11}, "structure": {"cell": {"a": 4.273, "b": 14.382, "c": 11.14}, "sites": [["Sr", "4c", 0, 0.2331, 0.25], ["Au", "4c", 0, 0.539, 0.25], ["Sc", "4a", 0, 0, 0], ["Te", "4c", 0, 0.9151, 0.25], ["Te", "8f", 0, 0.3606, 0.5441]], "relaxed_in": "r²SCAN+rVV10", "starting_structure": "a calculated one from the Alexandria database"}, "ground_state": {"method": "r²SCAN+rVV10", "program": "dft", "energy_above_hull_meV_per_atom": 54, "magnetic_order": "none"}, "run_times": {"this_property": ["r²SCAN+rVV10 single point with band energies, 6 runs (12 atoms, 80 k-points): from 12 s (bands at 191 k-points) to 25 s (bands at 320 k-points) on 16 vCPUs (AMD EPYC), summing to 1.9 min.", "BoltzTraP2, band interpolation and Boltzmann transport (12 atoms, 4 bands, 592 irreducible k-points): 13 s on 4 vCPUs (AMD EPYC).", "Together these used 32 vCPU-minutes."]}}